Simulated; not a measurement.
{"formula": "SrGdCuTe2S", "space_group": "Cmcm", "property": "relaxed structure and formation energy", "method": {"name": "r²SCAN+rVV10", "program": "dft"}, "notes": ["A learned potential took the relaxation's first steps, and DFT finished it. No distortion of lower symmetry was looked for, except any that an order of spins or orbitals brings, so the crystal may be unstable against one.", "The values with spin–orbit coupling rest on a further run, with no atom moved and the spins started along c. All the others leave it out.", "The hull is built from a list of measured and predicted phases of these elements, in the same method. Most of those were relaxed by a learned potential and then loosely by DFT, which in a few left the potential's cell as it was.", "In our tests the cohesive energies of 22 transition metals missed by 0.4 eV per atom on average, and a compound carries its elements' errors in proportion.", "Our list of phases has no other structure of this formula, so none was compared.", "Without spin–orbit coupling, a narrow gap in r²SCAN+rVV10 of a compound of Sb, Te, Hg or Tl can be too wide as well as too narrow.", "With spin–orbit coupling a gap in r²SCAN+rVV10 is usually too narrow, so it needn't be nearer the real one than the gap without.", "r²SCAN+rVV10 can choose the wrong magnetic order, or give one to a crystal that really has none."], "caution": "Some of these results are doubtful; see the notes after them.", "structure": {"cell": {"a": 4.206, "b": 14.262, "c": 10.553}, "sites": [["Sr", "4c", 0, 0.2798, 0.25], ["Gd", "4a", 0, 0, 0], ["Cu", "4c", 0, 0.5218, 0.25], ["Te", "8f", 0, 0.3527, 0.5674], ["S", "4c", 0, 0.9357, 0.25]], "relaxed_in": "r²SCAN+rVV10", "before_relaxation": {"source": "a calculated one from the Open Quantum Materials Database", "space_group": "Cmcm", "cell": {"a": 4.217, "b": 14.435, "c": 10.589}, "sites": [["Sr", "4c", 0, 0.2796, 0.25], ["Gd", "4a", 0, 0, 0], ["Cu", "4c", 0, 0.5211, 0.25], ["Te", "8f", 0, 0.3527, 0.5666], ["S", "4c", 0, 0.9336, 0.25]]}}, "values": {"formation_energy_eV_per_atom": -1.569, "energy_above_hull_meV_per_atom": 27, "cohesive_energy_eV_per_atom": 4.64, "band_gap_eV": 0.75, "gap_is_direct": false, "least_direct_gap_eV": 1.22, "density_g_per_cm3": 6.25, "volume_Å3_per_atom": 26.38, "magnetic_order": "antiferromagnetic", "kind_of_order_is_decided_in_this_method": false, "net_moment_μB_per_formula_unit": 0.0, "formation_energy_with_spin_orbit_eV_per_atom": -1.564, "band_gap_with_spin_orbit_eV": 0.59, "dimensions_of_bonding": 3, "is_polar": false, "nearest_neighbours_Å": {"Cu–S": 2.44, "Cu–Te": 2.63, "Gd–S": 2.79, "Sr–S": 3.06}, "neighbours": {"Sr": "2 S at 3.06 Å (87° apart), 6 Te (4 at 3.42 and 2 at 3.51 Å) and 1 Cu at 3.45 Å", "Gd": "2 S at 2.79 Å, 4 Te at 3.06 Å and 4 Cu at 3.39 Å [GdS₂Te₄ octahedron, angles 87 to 93°]", "Cu": "2 S at 2.44 Å, 2 Te at 2.63 Å and 4 Gd at 3.39 Å [CuS₂Te₂ tetrahedron, angles 94 to 119°]", "Te": "1 Cu at 2.63 Å, 2 Gd at 3.06 Å and 3 Sr (2 at 3.42 and 1 at 3.51 Å)", "S": "2 Cu at 2.44 Å (119° apart), 2 Gd at 2.79 Å and 2 Sr at 3.06 Å"}, "lowest_mixture_of_other_formulas": [{"formula": "SrGdCuTe3", "space_group": "Pnma", "share_of_atoms": 0.333, "formation_energy_eV_per_atom": -1.404, "structure_is_from": "OQMD"}, {"formula": "Gd2S3", "space_group": "Pnma", "share_of_atoms": 0.278, "formation_energy_eV_per_atom": -2.392, "structure_is_from": "the Materials Project"}, {"formula": "SrTe", "space_group": "Fm-3m", "share_of_atoms": 0.222, "formation_energy_eV_per_atom": -2.04, "structure_is_from": "the Materials Project"}, {"formula": "Cu7Te4", "space_group": "P-3m1", "share_of_atoms": 0.153, "formation_energy_eV_per_atom": -0.071, "structure_is_from": "OQMD"}, {"formula": "Cu", "share_of_atoms": 0.014}], "energy_above_that_mixture_meV_per_atom": 27}, "notes_on_the_results": {"notes": ["The lowest orders that were compared lie within 1 meV per magnetic atom of each other, so in this method the crystal would order only below about 10 K, if at all, unless other pairs of spins couple more strongly.", "Through its 6 Te and 2 S, Sr shares faces with 2 Sr, edges with 4 Sr, 6 Gd and 3 Cu, and corners with 4 Gd and 4 Cu. Through its 4 Te and 2 S, Gd shares edges with 6 Sr, 2 Gd and 4 Cu, and corners with 4 Sr and 2 Gd (Gd–S–Gd 142°). Through its 2 Te and 2 S, Cu shares edges with 3 Sr and 4 Gd, and corners with 4 Sr and 2 Cu (Cu–S–Cu 119°).", "The formation energy is relative to fcc Sr (ferromagnetic in r²SCAN+rVV10, unlike the real metal; the moments lower that metal by about 8 meV per Sr atom), ferromagnetic hcp Gd, fcc Cu, trigonal Te and orthorhombic S₈.", "The magnetic order is undecided, since the lowest states are too close to rank with confidence.", "The gap depends on the order: in r²SCAN+rVV10 and on the same k-points, another state, with a net moment of 7.0 μB per formula unit, has a gap that is 0.18 eV narrower.", "The band gap is indirect, from Γ to the zone-boundary point k = (0, 1, 0). The least direct gap lies at Γ. Here k is in the reciprocal axes of the conventional cell."], "on_the_method": {"known_error": "On compounds with a large volume per atom in our tests, it missed measured formation enthalpies by 0.06 eV per atom and volumes by 1.7% on average. Its competing phases and elements may have used any of our builds. Put on one zero, their energies agreed within 0.13 meV per atom in nine of ten, but about one magnetic run in fifty ended in another state."}}, "run_times": {"relaxation_and_ground_state": ["The learned potential PET-OMat, first guess at the structure, which DFT may not use (12 atoms): 9 s on 4 vCPUs (AMD EPYC).", "r²SCAN+rVV10 single point, 3 runs (12 atoms, 48 k-points, spin-polarised): from 19 s (light settings) to 35 s on 4 vCPUs (Intel Xeon), summing to 74 s.", "r²SCAN+rVV10 single point, 11 runs (spin-polarised): from 5 s (12 atoms, 48 k-points, light settings) to 21 s (12 atoms, 144 k-points) on 16 vCPUs, summing to 2.7 min.", "r²SCAN+rVV10 relaxation (12 atoms, 81 k-points, spin-polarised, 5 steps): 36 s on 16 vCPUs (Intel Xeon).", "r²SCAN+rVV10 single point with band energies, 3 runs (12 atoms, spin-polarised): from 10 s (48 k-points, bands at 10 k-points) to 65 s (144 k-points, bands at 139 k-points) on 16 vCPUs, summing to 90 s.", "r²SCAN+rVV10+SOC single point with band energies, 2 runs (12 atoms, 48 k-points): 35 s (bands at 10 k-points) and 49 s (with a search for the band edges over many further k-points) on 16 vCPUs (Intel Xeon).", "Together these used 1.7 vCPU-hours."]}}